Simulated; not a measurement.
{"title": "Self-diffusion of Ta in TaB₂, by Ta vacancies", "series": ["Guests in TaB₂, on the Ta site"], "method": "Plane-wave PAW DFT in our DFT code, in a neutral periodic cell of the ideal crystal, of fixed size, at 0 K, with no zero-point energy or spin–orbit coupling. The learned potential PET-OMat-S 1.0 proposed starting structures, and gives none of the values. r²SCAN relaxed them with quicker settings: a 2×2×2 k-mesh, a smearing of 0.2 eV, coarser grids, larger cores for a host's late metals, and plane waves that fade out around 390 eV. r²SCAN's energies are single points at those structures, on a 6×6×5 mesh (interpolated from a coarser one) with that cutoff at 390 eV and a search for lower electronic and magnetic states, and are extrapolated from a smearing of 0.1 eV to none. PBEsol, RPBE and optB86b-vdW gave single points on the coarse mesh, with spin only where r²SCAN has moments and with those structures stretched to each one's own lattice, and take r²SCAN's correction for the mesh. Tantalum has 13 valence electrons.", "search": "The potential found 7 forms and tried 28 paths between them. r²SCAN then made 8 relaxations, screened the saddles that could matter by single points, and made 5 climbing-image elastic bands, from bent starts. No saddle's vibrations were calculated. The search allows one vacancy, within 5.6 Å of the guest, and at most one host atom on a wrong site, so it leaves out clusters of vacancies. This is diffusion through the perfect lattice, while in a real film grain boundaries are often much faster.", "definitions": "The guest is one marked atom of the host's. The migration barrier is the highest saddle of the lowest path found on which the guest can travel without end, over the defect's lowest form. The activation energy also has the cost of making the vacancy. A removed host atom joins its own pure element (body-centred cubic Ta; α-rhombohedral B), so energies for different sites aren't for one equilibrium. A relaxation volume is by how much the defect would swell the crystal at a fixed shape (which the bulk modulus also assumes), and directions are on the conventional cell's three axes.", "known_errors": "Against measurements, the main method's activation energies with equilibrium vacancies, taken at a pure element's chemical potential or midway between the two and not at these records' narrower limits, were 51% off on average (2.25 eV, and at worst 101% too high, for Mo in MoSi₂) for 10 cases in TiC, ZrC, NbC, NiAl, MoSi₂, TiSi₂, CoSi₂ and TiN, and 9 were too high. That misses our mark for the values. The other functionals erred alike. The cell's size and the search's limits explain a part. The rest, which wasn't tested, is probably that real samples are off stoichiometry, and diffuse by clusters of defects or along boundaries. So diffusion in a real film may be many decades faster. The barrier wasn't checked apart from the other terms. In tests, a final mesh 1.6 times as dense moved 9 barriers by 0.01 eV on average (0.4% of their size, and 0.03 eV at most), and 21 vacancies' formation energies by 0.03 eV on average (1.4% of their size, and 0.13 eV at most). Cells of twice the size moved 14 barriers by 0.09 eV on average (3.0% of their size, and 0.39 eV at most), and 12 vacancies' formation energies by 0.07 eV on average (2.3% of their size, and 0.29 eV at most). VASP in our DFT code's place moved 7 barriers by 0.01 eV on average (0.3% of their size, and 0.02 eV at most), and 4 vacancies' formation energies by 0.01 eV on average (0.3% of their size, and 0.02 eV at most). The search can miss a lower path or form. Of 53 routes that a test searched again, twice as hard and with other potentials, 4 ended with a saddle or a resting form over 0.1 eV lower, and 2 with one that much higher, by up to 23% of the barrier. ", "host": {"name": "TaB₂", "structure": "AlB₂ type", "space_group": "P6/mmm (191)", "r²SCAN lattice constants, Å": [3.09, 3.09, 3.304], "r²SCAN bulk modulus, GPa": 315, "supercell": "192 sites, at least 12.36 Å from their images", "formation energy, eV per atom": {"r²SCAN": -0.68, "PBEsol": -0.71, "RPBE": -0.63, "optB86b-vdW": -0.66}, "r²SCAN mean Bader charges, e": {"Ta": 1.53, "B": -0.76}}, "values": {"migration barrier, eV": {"r²SCAN": 6.13, "PBEsol": 6.43, "RPBE": 5.92, "optB86b-vdW": 6.08}, "vacancy's formation energy, eV": {"against pure Ta": {"r²SCAN": 0.17, "PBEsol": 0.76, "RPBE": 0.18, "optB86b-vdW": 0.42}}, "directions": "That barrier is for travel within the (0 0 1) plane or any equivalent. A vacancy that goes further than 5.6 Å from the guest wasn't tried, and might open more directions at that barrier.", "migration barrier in all three dimensions (an upper bound), eV": {"r²SCAN": 8.35, "PBEsol": 8.74, "RPBE": 7.87, "optB86b-vdW": 8.25}, "agreement": "r²SCAN, PBEsol, RPBE and optB86b-vdW put the migration barrier from 5.92 to 6.43 eV, a spread of 8% of r²SCAN's value."}, "rates": {"about": "Each is log₁₀ of a rate in s⁻¹, as ν exp(−E/kT) with that functional's energy. ν is 4.1 THz, the frequency in a sine-shaped well of the limiting hop's r²SCAN height, length and mass. That leaves out the entropy and the number of equivalent hops, which can add two or more decades, and an error of 0.1 eV is 0.75 decades at 400 °C.", "one vacancy's passages over the highest saddle": {"100 °C": {"r²SCAN": -70.2, "PBEsol": -74.2, "RPBE": -67.3, "optB86b-vdW": -69.5}, "400 °C": {"r²SCAN": -33.3, "PBEsol": -35.5, "RPBE": -31.7, "optB86b-vdW": -32.9}, "800 °C": {"r²SCAN": -16.2, "PBEsol": -17.6, "RPBE": -15.2, "optB86b-vdW": -15.9}}}, "the lowest form, in r²SCAN": {"form": "The guest is on a site of Ta, 0.01 Å from its centre. Empty site: Ta (3.3 Å from the guest).", "guest's nearest atoms' distances, Å": {"B": [2.43, 2.43, 2.43, 2.43, 2.43, 2.43, 2.44, 2.44, 2.44, 2.44, 2.44, 2.44], "Ta": [3.09, 3.09, 3.09, 3.09, 3.1, 3.1]}, "guest's Bader charge, e": 1.53, "guest's Bader volume, Å³": 11.5, "guest's moment, μB": 0.0, "relaxation volume, Å³": -4.4, "atoms around the guest (x y z from it, Å)": "B 1.54 -0.89 1.65; B -1.54 0.89 1.65; B 1.54 0.89 1.65; B -1.55 -0.89 1.65; B 0.00 1.78 1.66; B 0.00 -1.78 1.66; B 1.52 0.87 -1.70; B -1.52 -0.87 -1.70; B 1.52 -0.88 -1.70; B -1.52 0.87 -1.70; B 0.00 1.75 -1.70; B 0.00 -1.75 -1.70; Ta 1.55 2.68 0.01; Ta -1.55 2.68 0.01; Ta 1.55 -2.68 0.01; Ta -1.55 -2.68 0.01; Ta 3.10 0.00 0.01; Ta -3.10 0.00 0.01; Ta 0.00 0.00 3.31"}, "the highest saddle, in r²SCAN": {"on a hop in which": "the guest moves 3.06 Å", "guest's nearest atoms' distances, Å": {"B": [2.13, 2.13, 2.13, 2.13], "Ta": [2.75, 2.76]}, "guest's Bader charge, e": 1.22, "guest's Bader volume, Å³": 14.2, "guest's moment, μB": 0.61, "relaxation volume, Å³": 3.5, "atoms around the guest (x y z from it, Å)": "B -0.81 -0.47 1.91; B 0.82 0.47 1.91; B -0.81 -0.47 -1.92; B 0.82 0.47 -1.91; Ta -2.38 -1.38 -0.01; Ta 2.39 1.38 -0.01; B -0.73 -2.19 1.61; B -2.26 0.47 1.61; B -0.73 -2.19 -1.63; B 0.74 2.20 1.61; B 2.27 -0.46 1.61; B -2.26 0.47 -1.62; B 2.27 -0.46 -1.63; B 0.74 2.20 -1.63"}, "path": {"about": "Energies here are r²SCAN's with the quicker settings, over form A, which is the lowest with the final ones. These hops can be repeated without end, and each round advances the guest by 1.55 Å along [1 0 0] on average.", "forms": {"A": {"energy, eV": 0.0, "form": "The guest is on a site of Ta, 0.01 Å from its centre. Empty site: Ta (3.3 Å from the guest)."}, "B": {"energy, eV": 0.0, "form": "The guest is on a site of Ta, 0.01 Å from its centre. Empty site: Ta (3.1 Å from the guest)."}}, "hops": [{"from": "B", "to": "B", "in which": "an atom of Ta moves 3.06 Å", "top, eV": 6.04}, {"from": "B", "to": "B", "in which": "the guest moves 3.06 Å", "top, eV": 6.04}]}, "notes_on_the_results": {"doubts": ["In r²SCAN this ideal crystal would gain by forming vacancies at any chemical potentials, so a real one probably differs from it, and nothing is given for an equilibrium."]}, "run_times": ["r²SCAN relaxation of the perfect supercell, in our DFT code (192 atoms): 106 s on 16 vCPUs (AMD EPYC).", "r²SCAN single points at the full cutoff, on the fine mesh with a search for lower electronic states, and on the coarse mesh, in our DFT code, 7 runs (191 to 192 atoms): 703 to 1,135 s each on 16 vCPUs (AMD EPYC, Intel Xeon).", "single points in PBEsol, RPBE, optB86b-vdW, in our DFT code, 3 runs (191 to 192 atoms): 202 to 3,435 s each on 8 vCPUs (AMD EPYC).", "relaxations of a reference crystal or molecule in each functional, in our DFT code, 6 runs (1 to 36 atoms): 5 to 49 s each on 8 vCPUs (AMD EPYC).", "a search for forms and paths with the learned potential PET-OMat-S 1.0, which only proposes structures (191 atoms): 735 s on 8 vCPUs (Intel Xeon).", "a stretch of the search for the lowest path, which is many r²SCAN relaxations and elastic bands, in our DFT code, 4 runs (191 atoms): 98 to 4,132 s each on 16 vCPUs (AMD EPYC).", "a search for single sites' forms with the learned potential PET-OMat-S 1.0, which only proposes structures (191 atoms): 785 s on 4 vCPUs (AMD EPYC).", "r²SCAN relaxations of one site, in our DFT code (191 atoms): 107 s on 8 vCPUs (AMD EPYC)."]}